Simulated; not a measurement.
{"formula": "BaLaAu2Sn2", "space_group": "P-3m1", "property": "orbital make-up of the electronic states", "method": {"name": "r²SCAN, with Löwdin's projections of the states", "program": "our DFT code", "known_error": "In our tests on 61 crystals, our DFT code and VASP agreed within 0.05 eV on a centre and 1 point on a share nine times in ten, but another choice of orbitals often changes a share by 10 to 60% of itself, and typically moves a centre by 0.1 eV, or by 0.3 for an early metal's d and 0.7 for a metal's p."}, "notes": ["Our DFT code projects the states on free atoms' orbitals, made orthogonal by Löwdin's method, and our own script averages over energy, so counts and shares are approximate.", "A shell's centre is the mean energy of the middle 80% of its filled states, over all its element's atoms, and its marks are the means around their 10% and 90% points. Its count includes its share of the bonds, so a formally empty shell has one too.", "Energies are from the Fermi level, and states are counted down to −12 eV, or −17 for Ba 5p, La 5d, Sn 5s and Sn 5p. A shell may have gaps between its marks, so its centre is a mean and needn't be a level. Weight in a distant band can pull a mark far out, and the centre too.", "Densities of states are of both spins, and are converged to about 5%, except beside narrow peaks and in dips. Those at the Fermi level are averaged over about 0.1 eV, so beside a steep edge they take in its tail.", "The rest of the states lies in shells that aren't named, such as most elements' outer s, or in no orbital, as between the atoms. Most metals' empty p shells aren't projected on, so their neighbours' counts and shares take in part of that weight.", "The empty d shell of Ba is projected on for the shares, and not for the counts.", "The d shells of Ba and La are wide enough to take in part of the neighbours' states, so their weight in the filled states and at the Fermi level can be too high.", "The f shell of La is empty in the free atom, so its count is mixed in from other states, and its weight in the filled states and at the Fermi level depends much on the projection.", "These states are calculated without spin–orbit coupling, which would split Au 5d, Ba 5p and Sn 5p."], "caution": "The crystal's structure or ground state is in some doubt; see the notes after the results.", "values": {"filled_shells": {"Ba 5p": {"electrons_per_atom": 6.0, "centre_eV": -13.78, "lower_mark_eV": -13.9, "upper_mark_eV": -13.7}, "La 5d": {"electrons_per_atom": 2.1, "centre_eV": -2.47, "lower_mark_eV": -6.7, "upper_mark_eV": -0.3}, "La 4f": {"electrons_per_atom": 0.2, "centre_eV": -1.72, "lower_mark_eV": -5.0, "upper_mark_eV": -0.2}, "Au 5d": {"electrons_per_atom": 9.6, "centre_eV": -4.52, "lower_mark_eV": -5.2, "upper_mark_eV": -3.7}, "Sn 5s": {"electrons_per_atom": 1.5, "centre_eV": -7.18, "lower_mark_eV": -8.3, "upper_mark_eV": -2.9}, "Sn 5p": {"electrons_per_atom": 3.3, "centre_eV": -1.9, "lower_mark_eV": -5.1, "upper_mark_eV": -0.3}}, "states_at_the_fermi_level_per_eV_per_atom": 0.44, "mean_states_per_eV_per_atom_in_ranges_from_the_fermi_level": {"−1.5 to 0 eV": 0.7, "−0.3 to 0 eV": 0.69, "0 to 0.3 eV": 0.41, "0 to 1.5 eV": 0.46}, "shares_at_the_fermi_level_percent": {"Sn 5p": 50, "La 5d": 18, "Ba 5d": 14, "Au 5d": 8, "La 4f": 3, "Sn 5s": 1, "the rest": 6}, "states_at_the_fermi_level_per_eV_per_atom_of_its_element": {"Ba 5d": 0.37, "La 5d": 0.48, "La 4f": 0.08, "Au 5d": 0.11, "Sn 5s": 0.009, "Sn 5p": 0.67}}, "structure": {"cell": {"a": 4.801, "c": 8.738}, "sites": [["Ba", "1a", 0, 0, 0], ["La", "1b", 0, 0, 0.5], ["Au", "2d", "1/3", "2/3", 0.2902], ["Sn", "2d", "1/3", "2/3", 0.7242]], "relaxed_in": "r²SCAN", "starting_structure": "a calculated one from the Alexandria database"}, "ground_state": {"method": "r²SCAN", "program": "our DFT code", "energy_above_hull_meV_per_atom": 15, "magnetic_order": "ferromagnetic", "kind_of_order_is_decided_in_this_method": false}, "notes_on_the_results": {"notes": ["Within 1.5 eV of the Fermi level the density of states, per eV and atom and averaged over about 0.1 eV, is highest (0.91) at −0.55 eV. It stays above half of that from −1.58 to −0.03 eV, which reaches beyond those 1.5 eV. Within 1.5 eV of the Fermi level it is lowest (0.13) at +0.45 eV.", "The remaining notes are on the crystal's structure and ground state.", "The magnetic order is undecided, since a rougher run with opposed spins, which are slight within the atomic spheres, ended near or below parallel spins and wasn't followed up. DFT often gives a metal weak moments that the real one lacks, so this one's may not be real."]}, "run_times": {"this_property": ["Our DFT code, r²SCAN single point with density of states, 2 runs (6 atoms, 324 k-points, 2,048-point k-mesh for the density of states, spin-polarised): 35 s each on 16 vCPUs (AMD EPYC).", "Of these, the runs added for the analysis of the shells (methods run: r²SCAN) used 9.3 vCPU-minutes.", "Of these, the runs added for the analysis of the Fermi level (methods run: r²SCAN) used 9.3 vCPU-minutes.", "A calculation may also rest on runs that weren't added for it."]}}